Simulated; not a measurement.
{"formula": "CoAu2(CN)8·8H2O", "space_group": "P-1", "property": "refractive index and optical absorption", "method": {"name": "r²SCAN+rVV10 by independent particles, moved to HSE06's gap, without excitons, local fields, phonons or spin–orbit coupling", "program": "dft", "known_error": "We have no test on magnets, and in our tests on 54 other crystals with direct gaps over 1.2 eV, it missed the refractive index measured below the gap by 3% on average."}, "notes": ["The onsets share the error of HSE06's gap. In our tests on 44 magnetic insulators of 3d metals, HSE06 missed the measured gap, mostly an edge of absorption, by 0.7 eV on average, and was usually too wide.", "Coordinates of k are in the reciprocal axes of the conventional cell.", "The remaining notes are on the crystal's structure and ground state.", "Without a U, the gap in r²SCAN+rVV10 of a compound with moments on an open d shell can be several times too narrow.", "r²SCAN+rVV10 can choose the wrong magnetic order, or give one to a crystal that really has none."], "caution": "Some of these results are doubtful; see the notes after them.", "values": {"refractive_index_at_long_wavelengths": 1.61, "electronic_permittivity": 2.59, "refractive_index_at_589_nm": 1.63, "refractive_index_at_589_nm_by_polarisation": {"at 12° from a": 1.5, "at 11° from b": 1.66, "at 27° from c": 1.72}, "birefringence_at_long_wavelengths": 0.206, "birefringence_at_589_nm": 0.219, "abbe_number": 45, "onset_of_direct_absorption_at_1_per_μm_eV": 4.41, "onset_above_band_gap_eV": 0.37, "onset_of_direct_absorption_at_10_per_μm_eV": 6.49, "direct_absorption_at_589_nm_per_μm": 0, "efficiency_of_an_ideal_solar_cell_0.5_μm_thick_by_direct_absorption_percent": 0.0}, "structure": {"cell": {"a": 6.378, "b": 8.295, "c": 10.093, "alpha": 93.16, "beta": 105.59, "gamma": 99.5}, "sites": [["Co", "1a", 0, 0, 0], ["Au", "1f", 0.5, 0, 0.5], ["Au", "1g", 0, 0.5, 0.5], ["C", "2i", 0.0069, 0.4232, 0.6842], ["C", "2i", 0.1003, 0.7294, 0.5917], ["C", "2i", 0.3198, 0.0076, 0.3063], ["C", "2i", 0.4512, 0.2233, 0.5518], ["O", "2i", 0.0159, 0.2532, 0.0335], ["O", "2i", 0.2564, 0.035, 0.9129], ["O", "2i", 0.3991, 0.4489, 0.1637], ["O", "2i", 0.4131, 0.7039, -0.0002], ["N", "2i", 0.0168, 0.3823, 0.7926], ["N", "2i", 0.1575, 0.8618, 0.6465], ["N", "2i", 0.2174, 0.0123, 0.1939], ["N", "2i", 0.4256, 0.3533, 0.5827], ["H", "2i", 0.0173, 0.3016, 0.9462], ["H", "2i", 0.1476, 0.3186, 0.1023], ["H", "2i", 0.2304, -0.003, 0.8158], ["H", "2i", 0.264, 0.7295, 0.9718], ["H", "2i", 0.3841, 0.1275, 0.9414], ["H", "2i", 0.4048, 0.6188, 0.0635], ["H", "2i", 0.4722, 0.4955, 0.2589], ["H", "2i", 0.4993, 0.3913, 0.1281]], "relaxed_in": "r²SCAN+rVV10", "starting_structure": "a measured one from the Crystallography Open Database"}, "ground_state": {"method": "r²SCAN+rVV10", "program": "dft", "energy_above_hull_meV_per_atom": 293, "magnetic_order": "ferromagnetic", "kind_of_order_is_decided_in_this_method": false}, "notes_on_the_results": {"notes": ["Every transition is moved up by 2.09 eV, which makes the least direct gap 4.04 eV, as in HSE06. That is also its band gap.", "The transition across r²SCAN+rVV10's least direct gap, at the zone-boundary point k = (0, 0.5, 0), is forbidden or nearly so: its Kane energy 2|p|²/m is under 0.01 eV. No transition at that point up to 3.0 eV higher has a mean Kane energy of 1 eV.", "Direct absorption that is under 1 per μm, but can still matter in a thick piece, begins at the least direct gap of 4.04 eV.", "Some polarisation reaches 1 per μm at 4.04 eV, but from 4.09 to 4.37 eV none does, and only at 6.70 eV do they all. The first polarisation lies at 36° from c and the last at 28° from b, 89° apart. In between, the strongest absorption falls back to 0.00 per μm, at 4.15 eV.", "Up to 11 eV, the mean ε₂, smoothed, has peaks of 0.40 at 5.1 eV, 0.56 at 6.6 eV, 4.2 at 8.1 eV and 4.7 at 10.3 eV.", "The shift exceeds the gap that it corrects, so the strength of the absorption near the edge is uncertain. Where that absorption is strong, the index is uncertain too, even at long wavelengths. In a magnet one shift for all transitions is crude, and those within an ion's own shell, which colour many such crystals, are missing. Local fields would lower the index and the absorption most for light polarised perpendicular to its chains. If p, d or f levels of Au form a band edge, spin–orbit coupling mixes them, which can brighten a weak or forbidden transition, though not one that parity forbids, and can shrink the spread between polarisations.", "A weaker band lies below the main absorption, and the onset at 1 per μm may be either's.", "The remaining notes are on the crystal's structure and ground state.", "Its volume ends 6% smaller than in the measured structure from which it began. The calculation leaves out thermal and zero-point expansion.", "The magnetic order is undecided, since the lowest states are too close to rank with confidence."]}, "run_times": {"this_property": ["HSE06 single point with band energies (43 atoms, 18 k-points, bands at 6 k-points, spin-polarised): 80 s on 32 vCPUs (AMD EPYC).", "r²SCAN+rVV10 single point with independent-particle optics, 2 runs (43 atoms, 96 k-points, spin-polarised): 2.5 min (1 k-point for the optics, 63 empty bands) and 32 min (120 empty bands) on 16 vCPUs (AMD EPYC).", "Together these used 9.9 vCPU-hours."]}}